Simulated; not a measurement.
{"material": "amorphous Si₉₄Al₆ oxynitride with 87% N", "family": "silicate glasses and oxynitrides", "design": {"base": "Si", "second": "Al", "second_percent": 6, "third": null, "third_percent": 0, "fourth": null, "fourth_percent": 0, "nitrogen": 87}, "nominal_atomic_percent": {"Al": 2.53, "N": 50.33, "O": 7.52, "Si": 39.62}, "method": "One cell of this glass, which learned potentials quenched from the melt and DFT then relaxed. One cell's values scatter about the glass's. Springs kept the hot anions from pairing. So fast a quench leaves more disorder than a real glass has, and the composition may really crystallise or unmix. VASP then calculated the cells in r²SCAN+rVV10 at one k-point, without spin. A cell counts as relaxed if no force is over 0.15 eV/Å. A learned potential proposes how the ions follow a strain or a field, and directions in which it slides are pinned. That can leave one cell's modulus a fifth too high. The moduli are Voigt's averages, an upper bound. Neighbours are counted within 1.32 times the cation's usual distance to its three nearest anions, and their means are over the cations. The mean bond length averages each kind of bond's median. The formation energy is from the elements' crystals and molecules, whose runs had their own cutoff and k-meshes, with no correction. The electrons' responses are plain r²SCAN's. The spectrum is of independent electrons on a finer mesh, with the empty bands raised by HSE06's shift. Tauc's line is fitted where α is 30,000 to 200,000 per cm, and no gap is given where it ends well below the cells' lowest transitions. The index is at 633 nm, from ε∞ in a finite field, with that spectrum's dispersion.", "check_against_measurements": {"summary": "Against measurements on dense films and bulk glasses of oxides and oxynitrides, this method's mean error, and its root-mean-square error in a change, were: density 1% low and 5% (45 cases); Young's modulus 18% low and 21% (29 cases); index 1% high and 3% (34 cases); dielectric constant κ 3% low and 37% (76 cases); Tauc gap 13% low and 23% (31 cases, and 1 with no value). Over amorphous materials of all sorts, they were 1% high and 2% for 50 bond lengths, and 1% high and 13% for 53 coordination numbers. No formation energy or thermal conductivity was compared.", "properties": {"density": {"bar": "met", "least_change_taken_as_resolved": "12%"}, "Young's modulus": {"bar": "missed, with an error in a change of 21% (23% among films), against a bar of 11% and 64% for predicting no change", "least_change_taken_as_resolved": "26%"}, "refractive index": {"bar": "missed, with an error in a change of 4.1% among films, against a bar of 3.5% and 19% for predicting no change", "least_change_taken_as_resolved": "7%"}, "dielectric constant κ": {"bar": "missed, with an error in a change of 37% (45% among films), against a bar of 15% and 90% for predicting no change", "least_change_taken_as_resolved": "45%"}, "Tauc gap": {"bar": "missed, with an error in a change of 23%, against a bar of 9% and 39% for predicting no change", "least_change_taken_as_resolved": "26%"}, "mean bond length": {"bar": "missed, with an error in a change of 2.7% among films, against a bar of 2% and 22% for predicting no change", "least_change_taken_as_resolved": "4%"}, "mean coordination number": {"bar": "missed, with an error in a change of 13% (15% among films), against a bar of 10% and 69% for predicting no change", "least_change_taken_as_resolved": "17%"}}}, "atoms_in_the_cell": {"Al": 3, "N": 51, "O": 8, "Si": 40}, "density_g_per_cm3": 2.975, "youngs_modulus_gpa": 231.48, "mean_coordination": 4.023, "mean_bond_length_angstrom": 1.741, "formation_energy_ev_per_atom": -1.289, "static_dielectric_constant": 7.95, "refractive_index": 1.973, "tauc_gap_ev": 4.741, "bulk_modulus_gpa": 154.428, "shear_modulus_gpa": 92.579, "electronic_dielectric_constant": 3.791, "hse06_gap_between_levels_at_gamma_ev": 4.103, "failures": [], "structure_from_the_learned_potential": {"cubic_cell_side_angstrom": 10.465, "positions_angstrom": {"Al": [[7.381, 2.014, 0.876], [10.257, 7.367, 0.425], [4.843, 1.885, 9.32]], "N": [[3.746, 2.805, 3.161], [1.589, 2.329, 1.586], [0.755, 4.113, 10.194], [3.309, 5.891, 6.299], [5.763, 0.73, 3.302], [10.15, 0.862, 2.362], [6.068, 3.101, 1.824], [5.763, 0.863, 7.369], [3.108, 10.405, 7.359], [1.066, 2.058, 7.087], [9.679, 8.422, 6.303], [0.079, 6.457, 4.585], [3.643, 4.228, 0.69], [0.48, 5.682, 7.275], [6.467, 4.747, 10.112], [8.572, 5.921, 6.754], [1.653, 3.979, 5.017], [9.347, 8.994, 3.599], [8.928, 5.889, 0.642], [9.557, 3.552, 5.929], [9.305, 8.887, 0.851], [9.206, 2.901, 0.862], [8.807, 1.477, 7.535], [8.729, 4.097, 8.79], [5.056, 9.634, 0.708], [6.951, 7.72, 10.272], [9.895, 4.009, 3.339], [7.366, 7.73, 5.225], [1.436, 1.598, 4.365], [4.82, 8.75, 5.849], [5.721, 6.129, 6.819], [5.091, 6.759, 4.296], [2.565, 9.371, 9.997], [8.066, 9.69, 8.615], [5.579, 3.585, 7.719], [0.909, 7.731, 2.143], [0.453, 10.033, 8.006], [8.245, 2.274, 3.714], [3.087, 5.096, 8.553], [5.894, 5.993, 1.677], [1.873, 6.453, 0.147], [6.112, 2.48, 4.965], [7.615, 0.281, 1.576], [2.234, 7.733, 8.129], [3.44, 7.516, 2.282], [9.648, 7.736, 9.119], [3.967, 1.495, 0.504], [6.031, 8.598, 2.911], [2.527, 10.294, 2.21], [3.659, 2.35, 6.004], [6.791, 1.995, 9.524]], "O": [[0.338, 1.444, 9.624], [4.341, 7.234, 10.021], [1.783, 5.228, 2.705], [1.625, 8.722, 4.269], [3.302, 2.266, 8.622], [7.429, 4.929, 4.687], [5.238, 9.063, 8.511], [7.661, 10.341, 5.172]], "Si": [[9.084, 9.969, 2.087], [9.612, 8.956, 7.953], [8.373, 8.62, 9.926], [7.479, 0.801, 8.225], [2.368, 4.82, 10.072], [3.256, 2.723, 1.462], [8.588, 3.8, 4.52], [6.107, 10.059, 2.042], [7.2, 6.156, 0.46], [4.497, 5.05, 7.444], [2.332, 8.738, 2.799], [5.102, 7.126, 2.652], [2.802, 7.675, 9.75], [10.359, 1.197, 8.041], [9.985, 6.72, 6.232], [0.587, 2.713, 5.586], [4.506, 6.965, 5.848], [1.337, 1.028, 2.74], [9.494, 4.615, 7.322], [3.463, 10.348, 0.678], [9.469, 4.465, 10.359], [2.112, 6.109, 7.491], [8.546, 8.934, 5.106], [7.18, 6.117, 5.85], [6.997, 3.676, 8.893], [2.011, 9.46, 8.281], [0.229, 7.946, 3.722], [7.096, 1.174, 4.361], [5.399, 4.481, 1.007], [9.501, 2.502, 2.577], [2.778, 2.743, 4.558], [5.396, 2.408, 3.264], [5.447, 8.435, 9.985], [2.107, 6.536, 1.85], [0.74, 4.946, 3.945], [5.329, 2.341, 6.444], [4.75, 9.855, 7.183], [0.467, 2.511, 0.31], [2.717, 1.64, 7.271], [5.921, 8.298, 4.576]]}}, "structure_relaxed_by_dft": {"cubic_cell_side_angstrom": 10.454, "positions_angstrom": {"Al": [[7.377, 2.021, 0.878], [10.248, 7.348, 0.425], [4.843, 1.84, 9.349]], "N": [[3.741, 2.822, 3.162], [1.58, 2.323, 1.596], [0.754, 4.096, 10.183], [3.298, 5.885, 6.288], [5.746, 0.732, 3.283], [10.145, 0.855, 2.361], [6.062, 3.093, 1.813], [5.773, 0.863, 7.352], [3.115, 10.41, 7.365], [1.072, 2.077, 7.106], [9.668, 8.408, 6.293], [0.09, 6.447, 4.585], [3.636, 4.228, 0.692], [0.474, 5.668, 7.276], [6.463, 4.742, 10.097], [8.561, 5.911, 6.75], [1.652, 3.987, 5.011], [9.336, 8.981, 3.594], [8.925, 5.878, 0.65], [9.542, 3.544, 5.928], [9.295, 8.87, 0.853], [9.2, 2.894, 0.866], [8.801, 1.493, 7.529], [8.716, 4.091, 8.789], [5.05, 9.625, 0.692], [6.945, 7.707, 10.249], [9.876, 4.01, 3.34], [7.354, 7.726, 5.22], [1.428, 1.606, 4.376], [4.806, 8.749, 5.833], [5.709, 6.131, 6.802], [5.072, 6.766, 4.282], [2.556, 9.362, 9.981], [8.066, 9.68, 8.606], [5.608, 3.605, 7.684], [0.906, 7.722, 2.146], [0.455, 10.024, 7.972], [8.238, 2.265, 3.715], [3.083, 5.084, 8.542], [5.89, 5.985, 1.667], [1.849, 6.443, 0.134], [6.101, 2.469, 4.956], [7.61, 0.289, 1.572], [2.231, 7.724, 8.111], [3.434, 7.506, 2.266], [9.652, 7.731, 9.111], [3.951, 1.487, 0.519], [6.025, 8.59, 2.894], [2.529, 10.279, 2.22], [3.66, 2.365, 6.005], [6.784, 1.986, 9.514]], "O": [[0.341, 1.42, 9.626], [4.323, 7.224, 10.002], [1.769, 5.216, 2.683], [1.625, 8.717, 4.276], [3.341, 2.285, 8.62], [7.414, 4.927, 4.685], [5.241, 9.044, 8.488], [7.647, 10.328, 5.162]], "Si": [[9.077, 9.956, 2.081], [9.606, 8.944, 7.943], [8.368, 8.61, 9.914], [7.477, 0.803, 8.209], [2.36, 4.806, 10.056], [3.245, 2.723, 1.469], [8.574, 3.793, 4.521], [6.101, 10.049, 2.028], [7.199, 6.147, 0.459], [4.499, 5.05, 7.437], [2.329, 8.721, 2.801], [5.099, 7.12, 2.641], [2.783, 7.664, 9.734], [10.352, 1.197, 8.036], [9.973, 6.708, 6.228], [0.589, 2.719, 5.6], [4.49, 6.96, 5.836], [1.339, 1.023, 2.759], [9.479, 4.606, 7.324], [3.449, 10.331, 0.685], [9.459, 4.455, 10.353], [2.106, 6.097, 7.478], [8.536, 8.92, 5.098], [7.171, 6.12, 5.852], [6.986, 3.671, 8.875], [2.009, 9.451, 8.261], [0.226, 7.935, 3.729], [7.082, 1.17, 4.348], [5.392, 4.473, 0.998], [9.497, 2.494, 2.587], [2.775, 2.754, 4.562], [5.388, 2.415, 3.261], [5.439, 8.419, 9.964], [2.101, 6.525, 1.835], [0.739, 4.94, 3.938], [5.331, 2.35, 6.442], [4.753, 9.853, 7.168], [0.461, 2.495, 0.318], [2.725, 1.657, 7.278], [5.913, 8.3, 4.564]]}}, "run_times": ["melt and quench on the learned potential PET-MAD-S 1.6 (with VASP's single points, to correct its pressure), 6 runs (97 to 102 atoms): 6,447 to 7,448 s each on 4 vCPUs (AMD EPYC).", "r²SCAN+rVV10 relaxation in VASP, 6 runs (97 to 102 atoms): 280 to 418 s each on 16 vCPUs (AMD EPYC, Intel Xeon).", "r²SCAN response to a field in VASP, 4 runs (100 to 102 atoms): 617 to 903 s each on 16 vCPUs (AMD EPYC, Intel Xeon).", "r²SCAN+rVV10 force constants in VASP, 4 runs (100 to 102 atoms): 332 to 670 s each on 16 vCPUs (AMD EPYC, Intel Xeon).", "r²SCAN+rVV10 elastic constants in VASP, 6 runs (97 to 102 atoms): 542 to 1,172 s each on 16 vCPUs (AMD EPYC, Intel Xeon).", "HSE06 levels in VASP, 4 runs (100 to 102 atoms): 98 to 164 s each on 16 vCPUs (AMD EPYC, Intel Xeon).", "r²SCAN optical spectrum in VASP, 4 runs (100 to 102 atoms): 408 to 582 s each on 16 vCPUs (AMD EPYC, Intel Xeon)."]}